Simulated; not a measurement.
{"step": "Cu(hfac)* → Cu* + hfac*", "abbreviations": {"hfac": "hexafluoroacetylacetonate, C5HO2F6"}, "face": "θ-CuAl₂(001)", "about": "Part of a network of reactions for the thermal atomic layer deposition of CuAl2 on itself. The slab was cut from the crystal at rev-vdW-DF2's lattice (a = 6.044, c = 4.870 Å), and is 7.1 Å thick, with its lowest 55% of atoms held and Al outermost. In rev-vdW-DF2 it had the lowest surface energy of 29 endings of 9 low-index faces that aren't polar, each in its smallest cell, at chemical potentials midway between those of the film's equilibria with its two neighbouring solids. In rev-vdW-DF2's tests of this slab with Cl, CO and an adatom, a finer k-mesh than the energies' moved an energy of adsorption by up to 0.07 eV (5.8%), a wider cell (where the site was the same) by 0.02 eV (1.8%), and more held layers by 0.10 eV (8.0%), where the percentages are of those energies' mean size. The film is taken to be this form of the crystal, though it may grow in another, or be amorphous.", "method": "Plane-wave PAW DFT in our DFT code. rev-vdW-DF2 made the structures and vibrations, from starts that learned potentials proposed, and r²SCAN+rVV10, optB88-vdW and RPBE are single points on those structures. optB88-vdW is close kin to rev-vdW-DF2, so their agreement shows little, and RPBE has no dispersion, so it binds large fragments too weakly. A star marks what is adsorbed. Each fragment is alone in its cell on a clean face, where a film that grows is crowded and rough. Energies are electronic, with no zero-point energy unless they say so. The slab is Al80Cu30, with its lowest 60 atoms held, in a cell of 1.83 nm² by 25 Å, with a dipole correction. Its k-mesh is 2×2 shifted for structures and 3×3 for energies, which are extrapolated from a Gaussian smearing of 0.2 eV. Each energy had a search for lower electronic states. rev-vdW-DF2's also tested for a magnet, and the other methods have spin only where it found one. Wavenumbers are with the slab held still, so by the reduced mass the stretch of a bond to one of its atoms is too low, by up to about half where that atom is much the lighter. Reactants and products are each at their lowest found, and apart, from runs that aren't among those timed here. Atoms count as bonded within 1.22 times the sum of their covalent radii plus 0.1 Å, and hollows of different stacking aren't told apart.", "search": "The learned potential PET-MAD began 32 scans, and refined the lowest, which it also tried at 24 other places. Another learned potential climbed from 32 copies of the lowest tops. DFT tried 3 of the lowest paths, and a lower one may exist. Moves between sites and conformers are taken to be faster than the step. One calculator jumped between all these structures, which is the likely cause of any warning on its trajectory's energy.", "known_errors": ["Against 15 barriers of small molecules on Ru, Rh, Ir and NiAl, derived from measurements (three are those of functionals that match molecular beams, one of them RPBE), the mean absolute error was 0.41 eV (46% of the mean size) in rev-vdW-DF2, 0.50 (55%) in r²SCAN+rVV10, 0.35 (39%) in optB88-vdW and 0.16 (18%) in RPBE. On average rev-vdW-DF2 put the 7 from the gas 0.56 eV (77%) too low, the 5 splittings on the surface 0.29 eV (31%) too low and the 3 recombinations 0.28 eV (22%) too high. In rev-vdW-DF2, 29 differences between them of over 0.2 eV (0.87 on average) were 58% off, and 86% had the right sign. So rev-vdW-DF2 missed our pass mark (0.2 eV and 25%, with differences under 50% off and 85% right in sign). RPBE met it. Trends between faces are barely tested. No measured case had a halogen, a precursor or a large ligand, or was on Mo or a silicide.", "In all 26 whole reactions that were checked against tabulated enthalpies (of metal halides, carbonyls and RuO₄), all four methods put the way from the gaseous precursor to the film too far uphill, by a mean 1.6 to 1.9 eV a molecule (47% to 57% of the mean size). Their spread doesn't show this error, and how it's shared among the steps is unknown.", "A random 162 steps were searched again on PET-MAD alone, about three times as hard and from another seed. In rev-vdW-DF2 its top was over 0.1 eV lower (about 14% of a typical barrier) in 24, and that much higher in 11. Only 10 of the lower ones were converged saddles that lead to the products, and those were at most 0.5 eV lower.", "As a test of the program alone, VASP made r²SCAN+rVV10 single points on the same structures for 1099 steps of smaller fragments without spin. Its barriers differed from our DFT code's by a mean 0.004 eV (0.6% of their mean size), and by at most 0.03."], "outcome": "The top is a saddle that was converged on DFT's forces, with a negative curvature along its mode. DFT relaxations from its two sides gave the structures before and after it. Those could stop at 0.05 eV/Å, so either may be a shelf and no true minimum.", "top_above_the_reactants_eV": {"rev-vdW-DF2": 0.31, "r²SCAN+rVV10": 0.53, "optB88-vdW": 0.19, "RPBE": 0.36, "range": "0.34 eV, 98% of their mean size (0.34 eV without RPBE)"}, "reaction_energy_eV": {"rev-vdW-DF2": -0.27, "r²SCAN+rVV10": -0.16, "optB88-vdW": -0.4, "RPBE": -0.18, "range": "0.24 eV, 95% of their mean size (0.24 eV without RPBE)", "signs": "agree"}, "rates": {"about": "By transition-state theory, at kT/h over the highest in free energy of the top and the two sides, with no tunnelling, diffusion or count of equivalent paths. Where two fragments meet, a constant is per site, and is to be multiplied by both coverages. The adsorbate's atoms vibrate harmonically on a rigid slab, with imaginary modes and those under 50 cm⁻¹ raised to that, which understates the entropy of what is loosely bound.", "°C": [200, 300, 400], "forward": {"rev-vdW-DF2_zero_point_change_to_the_top_eV": -0.03, "rev-vdW-DF2_prefactor_over_the_top_at_300_°C_per_s": "8.1e+11", "log10_rate_constant_per_s": {"rev-vdW-DF2": [8.9, 9.4, 9.8], "r²SCAN+rVV10": [6.6, 7.5, 8.2], "optB88-vdW": [10.2, 10.5, 10.7], "RPBE": [8.4, 9.0, 9.4], "range": [3.6, 3.0, 2.5], "range_without_RPBE": [3.6, 3.0, 2.5]}}, "backward": {"rev-vdW-DF2_zero_point_change_to_the_top_eV": -0.01, "rev-vdW-DF2_prefactor_over_the_top_at_300_°C_per_s": "3.2e+12", "log10_rate_constant_per_s": {"rev-vdW-DF2": [6.5, 7.6, 8.3], "r²SCAN+rVV10": [5.3, 6.6, 7.5], "optB88-vdW": [6.3, 7.4, 8.2], "RPBE": [6.9, 7.9, 8.6], "range": [1.6, 1.3, 1.1], "range_without_RPBE": [1.2, 1.0, 0.8]}}}, "in_rev-vdW-DF2": {"apart": {"Cu(hfac)*": "Cu to 3 Al and 1 Cu; O to 1 Al; C to 1 Al; O to 2 Al", "Cu*": "Cu to 4 Al and 2 Cu", "hfac*": "O to 2 Al (×2); C to 1 Al (×2); C to 2 Al"}, "along_the_path": {"before": {"eV_against_the_top_on_the_structures_mesh": -0.23, "parting_Cu1–F10_Å": 2.23, "bonded": "Cu to 4 Al and 1 Cu; O to 2 Al (×2); C to 1 Al (×2); C to 2 Al"}, "top": {"eV_against_the_top_on_the_structures_mesh": 0.0, "parting_Cu1–F10_Å": 2.71, "bonded": "Cu to 3 Al and 1 Cu; O to 2 Al (×2); C to 1 Al (×2); C to 2 Al"}, "after": {"eV_against_the_top_on_the_structures_mesh": -0.61, "parting_Cu1–F10_Å": 4.59, "bonded": "Cu to 5 Al and 2 Cu; O to 2 Al (×2); C to 1 Al (×2); C to 2 Al"}}, "at_the_top": {"bonds_to_the_slab_Å": {"Cu1–Al(s)": [2.32, 2.36, 2.97], "Cu1–Cu(s)": [2.47], "O2–Al(s)": [1.88, 1.95], "C3–Al(s)": [2.14], "C4–Al(s)": [2.07], "C6–Al(s)": [2.05, 2.44], "O7–Al(s)": [1.82, 1.93]}, "own_bonds_Å": {"O2–C3": 1.47, "C3–C4": 1.53, "C4–C6": 1.53, "C6–O7": 1.51, "C6–C8": 1.51, "C8–F9": 1.36, "C8–F10": 1.39, "C8–F11": 1.35, "C3–C12": 1.51, "C12–F13": 1.37, "C12–F14": 1.36, "C12–F15": 1.36}, "bader_charge_e": -4.61, "bader_charges_e": {"Cu1": -0.63, "O2": -1.4, "C3": -0.07, "C4": -0.53, "C6": -0.16, "O7": -1.41, "C8": 1.68, "F9": -0.62, "F10": -0.65, "F11": -0.63, "C12": 1.69, "F13": -0.64, "F14": -0.65, "F15": -0.62}, "work_function_eV": {"clean": 4.06, "with_it": 4.71}, "d_band_centre_of_the_bonded_atoms_when_clean_eV": -3.81, "largest_move_of_a_slab_atom_Å": 0.9, "wavenumbers_cm-1": "37i 51 54 59 69 72 86 146 163 168 174 203 219 250 279 341 356 411 424 460 472 480 515 518 552 576 616 662 681 721 758 803 840 885 921 992 1019 1044 1062 1071 1099 1185 1211 1270 2967", "structure_Å": "Cu1 0.00 0.00 1.22; O2 4.87 -2.52 1.66; C3 5.97 -1.62 2.04; C4 5.45 -0.18 2.13; H5 5.89 0.36 2.98; C6 3.95 0.05 1.97; O7 3.88 1.35 1.19; C8 3.18 0.30 3.25; F9 3.74 1.24 4.06; F10 1.89 0.76 3.01; F11 3.07 -0.83 3.97; C12 6.55 -2.13 3.34; F13 7.63 -1.38 3.70; F14 6.98 -3.42 3.23; F15 5.68 -2.11 4.38; Cu(s) 1.20 0.04 -0.95; Al(s) -0.60 1.91 -0.04; Al(s) -2.60 -0.84 0.06; Al(s) -0.15 -1.97 0.00; Al(s) 5.35 -3.57 0.19; Al(s) 3.46 -1.53 0.76; Al(s) 7.36 -1.46 0.42; Al(s) 5.57 0.90 0.37; Al(s) 2.59 1.80 -0.01"}}, "notes": ["Whatever has over nine atoms other than H is in a wider cell than the rest. Each energy is taken against its own cell's clean slab."], "doubts": ["Some of these results are doubtful; see the notes after them."], "notes_on_the_results": {"doubts": ["Cu* moves distant atoms of the slab by up to 0.63 Å, so its energy may include a change of the face itself.", "hfac* moves an atom of the slab by 0.89 Å, so it doesn't simply lie on the face as that was cut.", "The top moves an atom of the slab by 0.9 Å, so it doesn't simply lie on the face as that was cut."]}, "run_times": ["a search for a fragment's poses with the learned potential PET-MAD (125 atoms): 1,540 s on 16 vCPUs (AMD EPYC).", "a search for a step's saddles with the learned potential PET-MAD (125 atoms): 641 s on 16 vCPUs (AMD EPYC).", "rev-vdW-DF2 search for a saddle and its ends in our DFT code, with the learned potential PET-MAD choosing the steps, 2 runs (125 atoms): 987 to 1,383 s each on 16 vCPUs (AMD EPYC).", "rev-vdW-DF2 relaxation of a slab in our DFT code (110 atoms): 31 s on 16 vCPUs (AMD EPYC).", "rev-vdW-DF2 single point on a slab in our DFT code, with a search for lower electronic states, 3 runs (110 to 125 atoms): 31 to 368 s each on 16 vCPUs (AMD EPYC).", "r²SCAN+rVV10 single point on a slab in our DFT code, with a search for lower electronic states, 2 runs (110 to 125 atoms): 165 to 276 s each on 16 vCPUs (AMD EPYC).", "optB88-vdW single point on a slab in our DFT code, with a search for lower electronic states, 2 runs (110 to 125 atoms): 66 to 100 s each on 16 vCPUs (AMD EPYC).", "RPBE single point on a slab in our DFT code, with a search for lower electronic states, 2 runs (110 to 125 atoms): 41 to 100 s each on 16 vCPUs (AMD EPYC).", "searches for saddles and their ends with a learned potential, and not DFT (125 atoms): 45 s on one shared H100.", "rev-vdW-DF2 force constants of an adsorbate by finite differences in our DFT code, 3 runs (125 atoms): 837 to 1,023 s each on 16 vCPUs (AMD EPYC)."]}